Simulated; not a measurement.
{"property": "capture of carriers at a defect's level", "host": "monoclinic ZrO₂", "formula": "ZrO2", "space_group": "P2_1/c", "defect": "Ba on a site of Zr", "symbol": "Ba_Zr", "level": "(0/-1)", "series": ["Capture at the levels of Ba_Zr in monoclinic ZrO₂", "Capture at the (0/-1) level of Ba_Zr in monoclinic ZrO₂, alone and with a neighbouring defect", "Capture at the (0/-1) level of defects on a site of Zr in monoclinic ZrO₂", "Capture at the (0/-1) level of Ba on a cation's site, in several hosts"], "method": "Every value is calculated by DFT, and not measured, in our plane-wave PAW DFT code. Each is under its method's name: the screened hybrid HSE06; DD-r²SCAN, which is r²SCAN with a share of 1/ε∞ = 0.206 of unscreened exact exchange; the middle-range hybrid HISS; or plain r²SCAN, whose gap is too narrow. The cell has 144 sites, on r²SCAN's lattice, with one mean-value k-point and smooth cutoffs centred on 510 eV (HSE06 and HISS) and 540 eV (DD-r²SCAN and r²SCAN). Each charge's start came from a search of many sites, shapes and spins in r²SCAN and HSE06, on an earlier build. HSE06 relaxed those starts. To find two states that a downhill path joins, one charge's structure is then given the other charge and relaxed. Each method relaxed both states at those spins, and followed each along the line through the minima, with closed shells kept unpolarised. Lower electronic states were searched for at both minima's structures, and not at the other points. The points take a looser SCF tolerance than the default, which moved a test's energy by under 0.2 meV. Where the carrier leaves its orbital on the defect, the difference of the two curves is extended as a straight line. Levels have Kumagai and Oba's correction (Phys. Rev. B 89, 195205), and count from that method's own band edges. The ions beyond the cell are added, as a second vibration that a point charge displaces, to the relaxation energies, Huang–Rhys factors, light, barriers and cross-sections. Cross-sections follow Alkauskas, Yan and Van de Walle (Phys. Rev. B 90, 075202), on each method's anharmonic curves. All take HSE06's electron–phonon coupling with the bands within 26 meV of the edge, uncorrected for the cell's charge, and a point charge's Sommerfeld factor at HSE06's harmonic mean mass. That analysis is by our own code. There is no spin–orbit coupling, dispersion term, vibrational entropy or narrowing of the gap by vibrations.", "lab_check": {"result": "This kind missed most of the marks that were set before it was compared with measurements. Only its levels passed. The figures are HSE06's, mostly for Si, Ge and GaN, and no gate oxide or silicon nitride was checked.", "levels": "Passed in HSE06 and DD-r²SCAN, and missed in the other two. 55 of 57 were found, and missed by 0.13 eV on average (10% of the gap), and by up to 0.67. DD-r²SCAN's missed by 0.13, HISS's by 0.18 and r²SCAN's by 0.28. Differences within a host missed by 0.14 eV, which is 90% of their mean size, though those over 0.2 eV had the right sign in 93% of pairs. The only three in oxides (Ga₂O₃ and ZnO) were all about 0.4 eV too shallow (34 to 71% of their depth). HSE06's gaps of GaN and AlN are 8% too narrow, and the other hybrids' 5 to 16% too wide. Oxides' gaps may be further off.", "relaxation_energies": "Missed. 20 were too large by 0.17 eV on average (53% of the measured mean), as an offset and not a factor, and the other hybrids' were larger still. In GaN about 0.07 eV of that comes from how the measured ones are defined. Changes within a host were good to 28%, and those over 0.1 eV had the right sign in 96% of pairs. Ten phonon energies were 37% too low, largely as they leave out the ions beyond the cell.", "light": "Missed. All 16 energies were too low, by 0.45 eV on average (17%; DD-r²SCAN's missed by 12% and HISS's by 11%) and by up to 1.3 in ZnO, though changes over 0.2 eV within a host all had the right sign. Ten widths in GaN were within 11% on average, but their order was unreliable.", "cross_sections": "Missed badly. 30 of 44 got a value. The 16 that release under three times their relaxation energy were off by a median factor of 10, and by up to 10⁵. The other 14 were off by a median factor of about 6,000, and by up to 10¹⁰ or more, nearly all too low, as were all 7 at attractive centres.", "barriers": "Missed. The cross-sections' own had a value for only 11, which missed by 0.02 eV on average, or as much as their size. Of the 16 classical barriers on the curves, 8 were under 0.1 eV, and the rest were 0.12 to 2.3 eV. So a high barrier or a small cross-section here doesn't show that the real capture is slow."}, "known_error": "A random sample, of 69 levels of 25 defects, was repeated in HSE06 in a cell about twice as large, at one k-point. In gaps over 2 eV the levels moved by 0.3% of the gap on average, the relaxation energies by 1.5% of their mean and the barriers by 5% of theirs. In narrower gaps those were 1.3%, 7% and 27%, the last mostly in a few cases. Cross-sections typically moved under twofold, but at worst by over 10⁵ (in Ge). By the later, fuller set of those repeats, about one in nine distances between the minima, and one in seven Huang–Rhys factors, moved by 10% or more. Searching 26 crossings in all coordinates changed their barriers by about 20% of their mean, and lowered 5 by over 0.1 eV. In a small cell, VASP's HSE06 repeated 172 sums of the two relaxation energies to 0.3% of their mean in the wider gaps, and to 0.5% in the narrower. In one more it ended in another electronic state, and was 55% higher. A barrier that rests on an extended curve is rough. Searching 61 defects again, with three times the random moves, found a lower state at 7 of their 183 stable charges (4%).", "definitions": "Q is the mass-weighted distance along the straight line from the higher charge's minimum (x = 0) to the lower's (x = 1). A charge's relaxation energy is its energy at the other's structure above its own minimum. Its phonon energy is from the cell's curvature along Q about that minimum, and its Huang–Rhys factor counts the phonons in its relaxation. A barrier on the curves is the least classical energy at which the two states meet, with the carrier at its band's edge. Tunnelling or a crossing off the line can make a real activation energy far lower, and a repulsive centre's field adds to it. Marcus's is (released − λ)²/4λ, for the mean relaxation energy λ, where the two are within twofold. A capture is inverted if it releases more than the final charge's relaxation energy. Light's energies are vertical ones, between the level and that band's edge. They're given where they lie in the gap and both charges keep the carrier on the defect, and don't show that it glows. A width is at half height, for a Gaussian. It takes one vibration along the line for all those in the cell, and so is narrower than they would give wherever soft and stiff ones both take part. A cross-section is for direct capture by many phonons alone, into one final structure, and is the coefficient over √(3kT/m), with the density-of-states mass. It leaves out capture through excited or hydrogen-like states, other vibrations, Auger capture and light, so a real one can be far larger. The carrier is taken to be in its band, though many oxides trap holes by themselves. A host's atom between the sites, with an empty site beside it, has sometimes just swung aside by about 1 Å, with its bonds whole. A small v is a vacancy.", "notes_with_values_in_HSE06_unless_they_name_another_method": ["In this host HSE06 traps a hole with no defect, about 0.18 eV from its band's edge. So a defect binds one only by as much as its level is deeper than that.", "Some of these results are doubtful; see the notes after them."], "band_gap_eV": {"HSE06": 5.29, "DD-r²SCAN": 6.01, "HISS": 6.14, "r²SCAN": 4.15}, "level_above_valence_band_eV": {"HSE06": 1.76, "DD-r²SCAN": 1.98, "HISS": 2.35, "r²SCAN": 0.8}, "distance_between_the_minima_u½Å": {"HSE06": 4.01, "DD-r²SCAN": 4.0, "HISS": 3.89, "r²SCAN": 4.7}, "longest_move_of_an_atom_Å": {"HSE06": 0.45, "DD-r²SCAN": 0.45, "HISS": 0.44, "r²SCAN": 0.52}, "part_of_each_relaxation_energy_from_ions_beyond_the_cell_eV": 0.27, "states": [{"charge": 0, "net_spin_μB": 0, "structure_in_HSE06": "One O lies between the sites, with 1 O at 1.44 Å, 3 Zr at 2.10 to 2.83 Å and 1 Ba at 2.72 Å. One Ba lies 0.55 Å from a 7-fold site of Zr, with 8 O at 2.36 to 3.04 Å. A 3-fold site of O is empty, 1.19 Å from the O and 1.56 Å from the Ba. Those two atoms are 2.72 Å apart.", "relaxation_energy_eV": {"HSE06": 2.31, "DD-r²SCAN": 2.37, "HISS": 2.88, "r²SCAN": 1.35}, "phonon_energy_meV": {"HSE06": 56, "DD-r²SCAN": 55, "HISS": 62, "r²SCAN": 43}, "Huang_Rhys_factor": {"HSE06": 40.0, "DD-r²SCAN": 41.0, "HISS": 46.0, "r²SCAN": 28.0}}, {"charge": -1, "net_spin_μB": 1, "structure_in_HSE06": "One Ba lies 0.37 Å from a 7-fold site of Zr, with 8 O at 2.38 to 3.28 Å.", "relaxation_is_a_rough_one_from_an_extended_curve_in": "HSE06, HISS and r²SCAN", "relaxation_energy_eV": {"HSE06": 3.91, "DD-r²SCAN": 3.9, "HISS": 4.32, "r²SCAN": 3.59}, "phonon_energy_meV": {"HSE06": 35, "DD-r²SCAN": 36, "HISS": 38, "r²SCAN": 28}, "Huang_Rhys_factor": {"HSE06": 110.0, "DD-r²SCAN": 100.0, "HISS": 110.0, "r²SCAN": 120.0}}], "electron_capture": {"reaction": "Ba_Zr(0) + e⁻ → Ba_Zr(-1)", "centre": "neutral", "energy_released_eV": {"HSE06": 3.53, "DD-r²SCAN": 4.03, "HISS": 3.79, "r²SCAN": 3.36}, "barrier_rests_on_an_extended_curve_in": "HSE06, DD-r²SCAN, HISS and r²SCAN", "barrier_on_the_curves_eV": {"HSE06": 0.01, "DD-r²SCAN": 0.0, "HISS": 0.02, "r²SCAN": 0.0}, "Marcus's_barrier_eV": {"HSE06": 0.01, "DD-r²SCAN": 0.06, "HISS": 0.0}, "emitted_light_eV": {"DD-r²SCAN": 0.13}, "no_cross_section": "No usable electron–phonon coupling was obtained."}, "hole_capture": {"reaction": "Ba_Zr(-1) + h⁺ → Ba_Zr(0)", "centre": "attractive", "energy_released_eV": {"HSE06": 1.76, "DD-r²SCAN": 1.98, "HISS": 2.35, "r²SCAN": 0.8}, "barrier_on_the_curves_eV": {"DD-r²SCAN": 0.05, "HISS": 0.06}, "Marcus's_barrier_eV": {"HSE06": 0.15, "DD-r²SCAN": 0.11, "HISS": 0.11}, "absorbed_light_that_frees_the_carrier_eV": {"DD-r²SCAN": 5.88}, "no_cross_section": "No usable electron–phonon coupling was obtained."}, "agreement_between_methods": {"the_level_lies": {"in the gap's lower half": "HSE06, DD-r²SCAN, HISS and r²SCAN"}, "the_lower_barrier_on_the_curves_is": {"the electron's": "HSE06, DD-r²SCAN and r²SCAN", "neither, within 0.05 eV or both too high": "HISS"}, "the_electron's_capture_is": {"not inverted": "HSE06, HISS and r²SCAN", "inverted": "DD-r²SCAN"}, "the_hole's_capture_is": {"not inverted": "HSE06, DD-r²SCAN, HISS and r²SCAN"}, "range_of_λ_among_the_hybrids_as_percent_of_its_mean": 15}, "atoms_in_HSE06": {"orbital_that_takes_the_carrier": "By Löwdin's projections at x = 0.5 and one k-point, which can make like atoms differ, it has 44% on O2 (mostly p) and 40% on O1 (mostly p), and 1% on the half of the atoms that is furthest from the defect.", "bonds_and_near_distances_that_change_most_Å_from_0_to_-1": ["O2–O1 1.443 → 2.057", "O1–Ba1 2.724 → 2.452", "O7–Ba1 3.045 → 3.277", "Zr3–O2 2.290 → 2.145", "O13–Ba1 3.438 → 3.582", "O12–Ba1 2.808 → 2.673"], "columns": "atom | place at x = 0, in Å from the defect's middle | move to x = 1, in Å | moments at x = 0 and 1, in μB | Bader charges likewise", "nearest_atoms": ["Ba1 | 1.23 -0.60 0.39 | 0.16 -0.08 -0.01 | 0.00 0.03 | 1.58 1.57", "O1 | -1.16 0.44 -0.39 | 0.36 -0.20 0.20 | 0.00 0.42 | -0.77 -1.10", "O2 | -2.44 0.47 -1.05 | -0.18 0.05 -0.06 | 0.00 0.49 | -0.73 -1.06", "Zr1 | -1.30 2.01 1.01 | 0.00 -0.13 -0.13 | 0.00 0.00 | 2.70 2.71", "Zr2 | -0.81 -0.61 -2.22 | -0.06 0.07 0.11 | 0.00 0.00 | 2.67 2.69", "O3 | 0.45 -2.74 1.03 | 0.00 -0.02 0.01 | 0.00 0.00 | -1.31 -1.31", "O4 | 2.53 0.76 1.89 | 0.01 0.02 0.03 | 0.00 0.00 | -1.37 -1.37", "O5 | 0.82 -1.61 -1.91 | -0.03 0.00 0.01 | 0.00 0.00 | -1.31 -1.32", "O6 | 2.90 0.80 -0.99 | 0.04 0.02 -0.02 | 0.00 0.00 | -1.37 -1.37", "O7 | -0.36 0.91 2.50 | -0.05 0.06 0.06 | 0.00 0.00 | -1.37 -1.36", "O8 | -1.90 -2.10 -0.74 | -0.05 -0.03 0.00 | 0.00 0.00 | -1.39 -1.39", "O9 | -2.81 0.62 1.73 | -0.02 -0.02 0.00 | 0.00 0.00 | -1.40 -1.40", "O10 | 2.83 -2.04 2.04 | 0.03 -0.02 0.03 | 0.00 0.00 | -1.38 -1.38", "O11 | 0.38 1.01 -2.64 | -0.01 0.02 0.00 | 0.00 0.00 | -1.35 -1.35", "O12 | 3.28 -2.10 -0.81 | 0.03 -0.01 -0.01 | 0.00 0.00 | -1.37 -1.38", "O13 | 0.56 2.71 0.99 | -0.04 0.02 0.01 | 0.00 0.00 | -1.35 -1.35", "Zr3 | -3.10 2.20 -2.39 | -0.01 -0.03 0.01 | 0.00 0.01 | 2.71 2.72"]}, "curves_in_HSE06": {"columns": "x | Q in u½Å | the cell's energy in eV above its own minimum, of Ba_Zr(0) | of Ba_Zr(-1). Brackets mark a point that the curve leaves out, as one charge's electrons are changing their state there or before it, and a dash one that wasn't obtained.", "points": ["-0.52 | -2.08 | 2.654 | –", "-0.41 | -1.63 | 1.444 | –", "-0.29 | -1.15 | 0.631 | –", "-0.19 | -0.75 | 0.240 | (3.841)", "0.00 | 0.00 | 0.000 | (3.452)", "0.25 | 1.00 | 0.287 | 1.927", "0.50 | 2.01 | 0.905 | 0.756", "0.75 | 3.01 | 1.559 | 0.166", "1.00 | 4.01 | 2.044 | 0.000", "1.22 | 4.91 | 2.319 | 0.106", "1.54 | 6.18 | (2.643) | 0.548", "1.91 | 7.65 | (3.205) | 1.328", "2.36 | 9.47 | – | 2.746"]}, "host_crystal": {"primitive_cell_Å": ["5.1534 0.0000 -0.0098", "0.0000 5.2249 0.0000", "-0.8617 0.0000 5.2606"], "supercell_matrix": [[-1, -2, -1], [1, -2, 1], [-2, 1, 1]], "nearest_image_Å": 12.5, "means_over_directions_in_r²SCAN": {"optical_permittivity": 4.86, "static_permittivity": 20.1, "mean_longitudinal_optical_phonon_meV": 87}, "masses_of_one_band_and_valley_in_HSE06": {"electron": {"density_of_states": 3.1, "harmonic_mean": 1.4}, "hole": {"density_of_states": 3.3, "harmonic_mean": 2.6}}}, "notes_on_the_results": {"notes_with_values_in_HSE06_unless_they_name_another_method": ["At the other charge's structure Ba_Zr(0) has a lower electronic state than the one whose values are given: by 0.51 eV in HSE06 (net spin 2 μB), 0.60 eV in DD-r²SCAN (net spin 2 μB), 0.59 eV in HISS (net spin 2 μB) and 0.38 eV in r²SCAN (net spin 2 μB).", "Ba_Zr(-1) is never the lowest charge (a negative U), by at least 0.14 eV: 0 and -2 are equal at 1.62 eV from the valence band's edge.", "In DD-r²SCAN the carrier changes its orbital on the defect between the minima. The curves keep to one orbital, so barriers beyond that change are less sure.", "In r²SCAN the relaxation energy of Ba_Zr(0) is from a calculated point that the curves leave out, where the carrier has partly spread. The extended curve passes above it, at 1.49 eV, since the spreading lowers that point and the extension can overshoot."]}, "run_times": ["HSE06 relaxation and search for lower electronic states in our DFT code, 3 runs (144 atoms): 24 to 31 s each on one H100.", "HSE06 in our DFT code: both charges' relaxations, the points of both curves, and the searches for lower electronic states (144 atoms): 179 s on one H100.", "HSE06 relaxation of the perfect supercell, and band edges in the primitive cell, in our DFT code (144 atoms): 16 s on one H200.", "HSE06 electron–phonon couplings with the band edges in our DFT code (144 atoms): 55 s on one H100.", "DD-r²SCAN in our DFT code: both charges' relaxations, the points of both curves, and the searches for lower electronic states (144 atoms): 258 s on one H100.", "DD-r²SCAN relaxation of the perfect supercell, and band edges in the primitive cell, in our DFT code (144 atoms): 24 s on one H200.", "HISS in our DFT code: both charges' relaxations, the points of both curves, and the searches for lower electronic states (144 atoms): 252 s on one H100.", "HISS relaxation of the perfect supercell, and band edges in the primitive cell, in our DFT code (144 atoms): 33 s on one H200.", "r²SCAN in our DFT code: both charges' relaxations, the points of both curves, and the searches for lower electronic states (144 atoms): 860 s on 32 vCPUs (AMD EPYC 9755).", "r²SCAN relaxation of the perfect supercell, and band edges in the primitive cell, in our DFT code (144 atoms): 12 s on 32 vCPUs (AMD EPYC)."]}